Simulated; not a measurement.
{"formula": "FeSn(PO4)2", "space_group": "P2_1/m", "property": "lattice thermal conductivity", "of": {"temperature_K": 300}, "method": {"name": "the phonons' Boltzmann equation with three-phonon, four-phonon and isotope scattering but none by spins, and wave-like tunnelling between branches, on forces from r²SCAN+U", "program": "The DFT code, phono3py 4.13 and FourPhonon 1.3, with our own scripts for the force constants", "known_error": "In our test of r²SCAN near 300 K on 44 crystals that are bonded in three dimensions, it lay typically 13% above single crystals' measured values and 50% above polycrystals', and one in ten was off by a factor of 2. None of those was a metal or a magnet, or held hydrogen."}, "notes": ["The crystal is taken as perfectly ordered, and any mixing of its elements on one kind of site, as in a solid solution, would usually lower the conductivity, and greatly if their masses differ widely.", "The conductivity is a mean over directions, for the perfect lattice as it is at 0 K, whether or not that survives to this temperature.", "The force constants were fitted to the forces in 36 randomly displaced supercells, with Born charges found by perturbation theory with PBEsol+U, on the crystal as relaxed in that, with a U of 3.5 eV on Fe.", "The strongest bonds set the cubic forces' share, which says little of a loosely held atom.", "The carriers' medians are weighted by the heat that each mode carries, and that of the free path needn't be the product of the other two. These medians follow whichever modes still carry the heat, so more scattering can raise them.", "Branches are counted from the lowest at each wavevector.", "The phonons' mesh has 315 wavevectors, and a listed mode's share of the heat is that of all its equivalent wavevectors together. The modes nearest Γ also stand for the longer waves that the mesh misses, so their shares, and those of the lowest frequencies, depend on the mesh.", "Tunnelling between branches is in the conductivity, and is left out of the shares of the heat and of the medians.", "An element's sites are numbered in the order in which the structure lists them.", "The heat capacity and the diffusivity too are the vibrations' alone.", "Wavevectors q are in the reciprocal axes of the conventional cell.", "The values leave out spin–orbit coupling.", "The remaining notes are on the crystal's structure and ground state.", "In our tests on oxides, the gap in r²SCAN with a U missed measured ones by 0.5 eV on average, and was about as often too wide as too narrow.", "r²SCAN+U can choose the wrong magnetic order, or give one to a crystal that really has none."], "values": {"conductivity_W_per_m_K": 5.8, "conductivity_by_axis_W_per_m_K": {"a": 6.1, "b": 6.3, "c": 5.0}, "principal_conductivities_W_per_m_K": [4.7, 6.3, 6.4], "isotopically_pure_conductivity_W_per_m_K": 5.8, "conductivity_in_100_nm_grains_W_per_m_K": 3.6, "conductivity_by_axis_within_one_100_nm_grain_W_per_m_K": {"a": 3.6, "b": 4.2, "c": 3.0}, "frequency_below_which_heat_is_carried_in_100_nm_grains_cm-1": {"50%": 70, "90%": 165}, "percent_of_heat_by_the_lowest_three_branches_in_100_nm_grains": 70, "lattice_thermal_diffusivity_mm2_per_s": 2.6, "isochoric_heat_capacity_MJ_per_m3_K": 2.26, "heat_carriers": {"median_free_path_nm": 52, "median_speed_km_per_s": 2.9, "median_lifetime_ps": 17, "percent_of_heat_capacity_that_carries_half_the_heat": 0.77}, "frequency_below_which_heat_is_carried_cm-1": {"50%": 53, "90%": 123}, "percent_of_heat_by_frequency_cm-1": {"0 to 20": 2, "20 to 40": 32, "40 to 60": 22, "60 to 80": 19, "80 to 100": 10, "100 to 120": 4, "120 to 140": 2, "140 to 160": 2, "160 to 180": 2, "180 to 200": 1, "over 200": 4}, "percent_of_heat_by_branch": {"1": 28, "2": 30, "3": 23, "4": 5, "5": 4, "6": 1, "7 to 72": 10}, "modes_that_carry_the_most_heat": [{"branch": 3, "at": "q = (1/9, 0, 0)", "equivalent_wavevectors": 2, "frequency_cm-1": 37, "speed_km_per_s": 4.7, "lifetime_ps": 58, "percent_of_heat": 3.8}, {"branch": 2, "at": "q = (1/9, 1/7, 0)", "equivalent_wavevectors": 4, "frequency_cm-1": 38, "speed_km_per_s": 3.3, "lifetime_ps": 49, "percent_of_heat": 2.9}, {"branch": 2, "at": "q = (1/9, 0, 0)", "equivalent_wavevectors": 2, "frequency_cm-1": 24, "speed_km_per_s": 3.4, "lifetime_ps": 75, "percent_of_heat": 2.6}, {"branch": 2, "at": "q = (0, 1/7, 0)", "equivalent_wavevectors": 2, "frequency_cm-1": 26, "speed_km_per_s": 3.2, "lifetime_ps": 76, "percent_of_heat": 2.6}, {"branch": 2, "at": "q = (0, 0, 1/5)", "equivalent_wavevectors": 2, "frequency_cm-1": 23, "speed_km_per_s": 3.3, "lifetime_ps": 88, "percent_of_heat": 2.5}, {"branch": 2, "at": "q = (0, 1/7, 1/5)", "equivalent_wavevectors": 4, "frequency_cm-1": 39, "speed_km_per_s": 3.7, "lifetime_ps": 32, "percent_of_heat": 2.3}, {"branch": 1, "at": "q = (0, 0, 1/5)", "equivalent_wavevectors": 2, "frequency_cm-1": 19, "speed_km_per_s": 2.9, "lifetime_ps": 96, "percent_of_heat": 2.1}, {"branch": 1, "at": "q = (1/9, 1/7, −1/5)", "equivalent_wavevectors": 4, "frequency_cm-1": 38, "speed_km_per_s": 3.1, "lifetime_ps": 43, "percent_of_heat": 1.9}], "heat_capacity_weighted_anharmonic_linewidth_percent_of_frequency": 1.8, "cubic_forces_at_classical_thermal_displacements_percent_of_harmonic": 13, "four_phonon_percent_of_heat_carrying_phonons_scattering": 8, "tunnelling_percent_of_conductivity": 4}, "structure": {"cell": {"a": 4.945, "b": 5.937, "c": 9.886, "beta": 91.1}, "sites": [["Fe", "2e", 0.0696, 0.25, 0.2262], ["Sn", "2e", 0.4319, 0.25, 0.7233], ["P", "2e", 0.6102, 0.25, 0.4117], ["P", "2e", 0.865, 0.25, 0.9091], ["O", "2e", 0.1643, 0.25, 0.8717], ["O", "2e", 0.3093, 0.25, 0.3898], ["O", "2e", 0.6823, 0.25, 0.5637], ["O", "2e", 0.8418, 0.25, 0.0598], ["O", "4f", 0.2911, 0.5503, 0.1618], ["O", "4f", 0.2476, 0.5443, 0.6567]], "relaxed_in": "r²SCAN+U (U = 2.5 eV on Fe)", "starting_structure": "a calculated one from the Materials Project"}, "ground_state": {"method": "r²SCAN+U", "program": "dft", "energy_above_hull_meV_per_atom": 29, "magnetic_order": "antiferromagnetic"}, "notes_on_the_results": {"notes": ["The direction of the lowest principal value lies 26° from c.", "The forces are those of the antiferromagnetic state that was calculated, at 0 K. Its spins or orbitals then have less symmetry than the crystal, so the fit averages the force constants over their domains, and misses the harmonic forces by 0.4%. Heat that the spins carry is left out, and so is their scattering of phonons. That scattering would lower the lattice's part, above all where the spins are disordered. In our test at 300 K, MnF₂, MnO and MnTe, and NiO and Fe₂O₃ with a U, came out at 0.7 to 1.4 times their measured conductivities, but Cr₂O₃ at 3.4 times.", "The conductivity would be 8% higher without four-phonon scattering, and unchanged in the relaxation-time approximation.", "Our own correction for the longest sound waves, which phono3py's mesh samples poorly, gives 15% of the conductivity.", "The grains' walls are taken to scatter every phonon. The conductivity in grains includes 0.26 W/(m K) of tunnelling, which was calculated again with the walls' scattering added to the modes' widths. The values by axis within one grain include tunnelling.", "Tunnelling isn't calculated again for the mean values without four-phonon scattering and with one isotope of each element, but is held at 0.25 W/(m K).", "By the fitted force constants, the lowest optical mode at Γ is 64 cm⁻¹, moving the atoms mostly along a, with 36% of its kinetic energy on O (15% on O5), 35% on Sn, 16% on Fe and 14% on P (10% on P2); and the lowest mode of the waves that double the cell, at q = (0, 0, 1/2), is 40 cm⁻¹, moving the atoms mostly along a, with 35% of its kinetic energy on O, 33% on Sn, 17% on P and 15% on Fe. A mode can be low because its atoms are heavy, so these shares needn't show which atom is held most loosely.", "A separate calculation of its harmonic spectrum, by frozen waves, found no imaginary mode at its own wavevectors."]}, "run_times": {"this_property": ["Drawing of randomly displaced supercells: 4 s on 4 vCPUs (Intel Xeon).", "r²SCAN+U single point, 40 runs (spin-polarised): from 2.0 min (144 atoms, 4 k-points) to 16 min (240 atoms, 2×2×2 k-mesh) on 16 vCPUs (Intel Xeon), summing to 4.2 h.", "PBEsol+U single point, 3 runs (48 atoms, spin-polarised): from 19 s (18 k-points) to 45 s (75 k-points) on 16 vCPUs (Intel Xeon), summing to 89 s.", "PBEsol+U search for the lowest filling of the orbitals (48 atoms, 9 k-points, spin-polarised, light settings): 93 s on 16 vCPUs (Intel Xeon).", "PBEsol+U relaxation (48 atoms, 18 k-points, spin-polarised, 7 steps): 32 s on 16 vCPUs (Intel Xeon).", "PBEsol+U single point with band energies, 2 runs (48 atoms, 75 k-points, spin-polarised): 80 s (bands at 7 k-points) and 3.4 min (bands at 88 k-points) on 16 vCPUs (Intel Xeon).", "PBEsol+U DFPT permittivity and Born charges with their ground state (48 atoms, 45 k-points, 96-point k-mesh for the field's response in a reduced basis, spin-polarised): 24 min on 32 vCPUs (Intel Xeon).", "phono3py and FourPhonon, phonon Boltzmann transport with three-phonon scattering and randomly sampled four-phonon processes, after a fit of force constants to given forces (24 atoms, 315 three-phonon q-points): 9.5 min on 16 vCPUs (Intel Xeon).", "Together these used 85 vCPU-hours."]}}